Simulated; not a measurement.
{"formula": "Pb2Cu(OH)2Cl3", "space_group": "I4_1/acd", "property": "refractive index and optical absorption", "method": {"name": "r²SCAN with spin–orbit coupling, by independent particles, with the shift that would give HSE06's gap without the coupling, and without excitons, local fields or phonons", "program": "dft", "known_error": "In our tests it missed 15 measured gaps of compounds of Tl, Pb or Bi by 0.4 eV on average, mostly too low, and eight refractive indices were 4% too high."}, "notes": ["Each transition is smeared by 0.1 eV, which limits how well an onset is placed.", "Local fields would lower the index and the absorption most for light polarised perpendicular to its chains.", "In our tests on five halides of Tl or Pb, HSE06's gap with the coupling was 0.4 to 1.0 eV narrower than the measured one.", "The remaining notes are on the crystal's structure and ground state.", "r²SCAN binds monovalent Cu in halides too weakly against divalent Cu and the metal, by 0.3 to 0.5 eV for each Cu atom in our tests against measurement. So it makes the real CuCl, CuBr and CuI unstable, and halides with less Cu too stable.", "r²SCAN+rVV10 puts Cu's and Ag's filled d levels too high, so such a compound's gap is typically 1 to 2 eV too narrow, and can close.", "With spin–orbit coupling a gap in r²SCAN+rVV10 is usually too narrow, so it needn't be nearer the real one than the gap without."], "caution": "The crystal's structure or ground state is in some doubt; see the notes after the results.", "structure": {"origin_choice": 2, "cell": {"a": 13.675, "c": 15.205}, "sites": [["Pb", "32g", 0.099, 0.1491, 0.4613], ["Cu", "16f", 0.3338, 0.5838, 0.125], ["O", "32g", 0.0705, 0.1796, 0.9432], ["H", "32g", 0.1138, 0.1382, 0.9775], ["Cl", "16e", 0.22, 0, 0.25], ["Cl", "32g", 0.0017, 0.0467, 0.1218]], "relaxed_in": "r²SCAN+rVV10", "starting_structure": "a measured one from the Crystallography Open Database"}, "values": {"refractive_index_at_long_wavelengths": 2.05, "electronic_permittivity": 4.2, "refractive_index_at_589_nm": 2.13, "refractive_index_at_589_nm_by_polarisation": {"across c": 2.12, "along c": 2.13}, "birefringence_at_long_wavelengths": 0.008, "birefringence_at_589_nm": 0.012, "abbe_number": 17, "onset_of_direct_absorption_at_1_per_μm_eV": 3.08, "onset_above_band_gap_eV": 0.18, "onset_of_direct_absorption_at_10_per_μm_eV": 3.98, "direct_absorption_at_589_nm_per_μm": 0, "efficiency_of_an_ideal_solar_cell_0.5_μm_thick_by_direct_absorption_percent": 3.9}, "ground_state": {"method": "r²SCAN+rVV10", "program": "dft", "energy_above_hull_meV_per_atom": 13, "magnetic_order": "none"}, "notes_on_the_results": {"notes": ["Every transition is moved up by 1.20 eV, which without the coupling would make the least direct gap 3.25 eV, as in HSE06. The coupling narrows r²SCAN's least direct gap by 0.35 eV, to 1.70 eV, which the shift makes 2.90 eV. It narrows r²SCAN's band gap by 0.35 eV, and the same change turns the 3.25 eV in HSE06 into 2.90 eV.", "Some polarisation reaches 1 per μm at 3.00 eV, and at 3.15 eV all of them do, a spread of 0.15 eV. By axis, it is first reached at 3.15 eV across c and 3.00 eV along c.", "Up to 10 eV, the mean ε₂, smoothed by 0.1 eV, has peaks of 1.4 at 4.2 eV, 5.2 at 6.3 eV and 5.2 at 8.0 eV.", "Sunlight (AM1.5G) offers 2.4 mA/cm² above the band gap of 2.90 eV, of which a film 500 nm thick on a mirror, with no reflection at its front, absorbs 1.6. With only the radiative loss of a perfect absorber with that gap, a film's efficiency would be 3.9%.", "Without the coupling, by the same functional and shift, absorption would reach 1 per μm at 3.45 eV, which is 0.20 eV above its band gap of 3.25 eV; the spread between polarisations would be 0.22 eV; the index at 589 nm would be 2.08; the Abbe number would be 22.1; a film's efficiency would be 1.6%.", "The remaining notes are on the crystal's structure and ground state.", "The ground state's band edges weren't searched for again with spin–orbit coupling, so its gap with that may be too wide."]}, "run_times": {"this_property": ["r²SCAN single point, 2 runs (80 atoms): 18 s (3×3×3 k-mesh) and 24 s (2×2×2 k-mesh) on 16 vCPUs (Intel Xeon).", "r²SCAN single point with band energies, 2 runs (80 atoms, 2×2×2 k-mesh): 21 s (bands at 3 k-points) and 1.7 min (bands at 28 k-points) on 16 vCPUs (Intel Xeon).", "HSE06 single point (80 atoms, 4 k-points): 2.1 min on 32 vCPUs (Intel Xeon).", "r²SCAN+SOC single point with band energies (80 atoms, 2×2×2 k-mesh, with a search for the band edges over many further k-points): 2.0 min on 16 vCPUs (Intel Xeon).", "r²SCAN+SOC single point with independent-particle optics (80 atoms, 3×3×3 k-mesh, 6×6×6 k-mesh for the optics, 1,216 bands): 61 min on 16 vCPUs (Intel Xeon).", "r²SCAN single point with independent-particle optics, 2 runs (80 atoms, 608 bands): 2.5 min (16 k-points, k·p interpolation between the k-points) and 4.7 min (3×3×3 k-mesh, 6×6×6 k-mesh for the optics) on 16 vCPUs (Intel Xeon).", "Together these used 21 vCPU-hours."]}}